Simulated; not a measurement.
{"molecule": "[ZnF2]2", "what": "The cross section and rate for the ionisation of zinc difluoride dimer by electrons, with its polarisability, in the gas", "formula": "F4Zn2", "about": "Each species is calculated as one molecule in vacuum, in its lowest form found. Molecules are chosen to fill series, and some have never been made.", "series": ["The ions of the dimer of ZnX2, in the gas"], "method": {"structure": "The lowest form found of the neutral, a singlet, from starts that the learned potential OrbMol-v2 proposed. It was relaxed in ωB97X-D3(BJ), in PySCF.", "cross_section": "The binary-encounter-Bethe (BEB) model of Kim and Rudd (Phys. Rev. A 50, 3954), a formula with no fitted constant, on the binding and kinetic energies of Hartree–Fock orbitals from PySCF 2.15.1. Those are in def2-TZVP. The level with the largest share (98%) of the orbital that ωB97X-D3(BJ)'s ion lacks is moved to ωB97M-V's vertical ionisation energy, as is any that lies above that, and the others keep Hartree–Fock's energies, which are often too deep. The rates depend strongly on those levels, so they're rougher than the peak. It's the total over all the ions that a collision gives, but leaves out excitation followed by autoionisation. Orbitals of like energies are listed together. Atoms beyond Ne have that basis uncontracted, and SBKJC core potentials, after Huo and Kim (Chem. Phys. Lett. 319, 576). Ionisation from those cores is left out.", "on_G₀W₀'s_levels": "The same sum, on ωB97X-D3(BJ)'s orbitals in that basis, with their binding energies from PySCF's G₀W₀ (density-fitted, by analytic continuation), and with no level moved. Each estimates a band of the photoelectron spectrum, without spin–orbit coupling, though beyond about 20 eV a real band often breaks up into satellites. Levels that DFT puts deeper than 40 eV only keep DFT's energies, and are marked so. A level's make-up is Löwdin's, in the free atoms' orbitals.", "dipole_and_polarisability": "ωB97M-V without its VV10 term, in PySCF, with all electrons in x2c-TZVPPall and diffuse functions. The polarisability is the electronic part alone, from the dipole in small static fields."}, "checks_against_measurements": ["On 13 measured peak cross sections of main-group molecules (etchants, CO2 and halides of Si, Ga, Ge and Sn), BEB on Hartree–Fock's levels is off by a mean of 1.54 Å² (20.6%), and it misses the limits that were set beforehand (20% in values, 50% in their differences, and 85% of those with the right sign). Its mean signed error is -9.8%, and its largest is 3.71 Å². Its differences between related molecules are 38% off, and 10 of the 11 that are clearly not zero have the right sign. On those 13, BEB on G₀W₀'s levels is off by 22.7%, and misses the limits too. On 7 more (alcohols, oxides of nitrogen and C2H2), which are too few to judge, the two are off by 12.5% and 20.6%, or 16.1% and 19.5% with a rough value for SiMe4.", "The rates, and the cross sections away from the peak, aren't checked.", "On 240 measured photoelectron bands up to 20 eV, of 50 small closed-shell molecules with no metal (matched in order), G₀W₀ is off by a mean of 0.24 eV (1.6%) and at most 1.0 eV, which passes the limit of 3% that was set beforehand. On 58 measured first bands of closed shells, many with heavy atoms, G₀W₀ is off by a mean of 0.15 eV (1.3%) and at most 0.5 eV, which passes the limit of 3% that was set beforehand. Radicals' aren't checked.", "On 16 measured polarisabilities (of hydrides, halides, three metallocenes and OsO4), ωB97M-V is off by a mean of 0.31 Å³ (3.6%), which passes the limit of 6% that was set beforehand, as do its trends. It had no case like this one, so this counts as unchecked."], "doubts": ["Some of these results are doubtful; see the notes after them."], "vertical_ionisation_energy_eV": {"ωB97M-V": 13.23, "PBE0-D3(BJ)": 12.39, "r²SCAN-D4": 11.74, "B2GP-PLYP-D3(BJ)": 13.2}, "Hartree–Fock_orbitals_[binding_eV,kinetic_eV,electrons]": [[15.6, 93.5, 6, "moved to the ionisation energy"], [15.8, 92.3, 4], [16.1, 92.7, 2], [17.0, 100.4, 2], [17.7, 91.3, 2], [17.8, 104.4, 2], [18.1, 88.4, 2], [18.9, 89.7, 2], [19.2, 99.2, 2], [23.4, 292.7, 16], [23.8, 265.2, 4], [40.5, 105.5, 4], [42.8, 104.6, 4], [107.8, 150.9, 12], [160.0, 79.0, 4], [714.6, 1013.4, 8]], "BEB_cross_section_Å²": {"15 eV": 0.177, "20 eV": 1.15, "30 eV": 3.6, "50 eV": 6.57, "70 eV": 7.99, "100 eV": 8.82, "200 eV": 8.65, "500 eV": 6.24, "1000 eV": 4.18}, "its_peak": {"eV": 133, "Å²": 9.01}, "BEB_rate_coefficient_for_Maxwellian_electrons_m³_per_s": {"kT = 2 eV": {"value": 2.9e-17, "with_the_methods'_highest_and_lowest_ionisation_energies": [2.9e-17, 6.2e-17]}, "kT = 3 eV": {"value": 4.2e-16, "with_the_methods'_highest_and_lowest_ionisation_energies": [4.2e-16, 6.7e-16]}, "kT = 5 eV": {"value": 4.4e-15, "with_the_methods'_highest_and_lowest_ionisation_energies": [4.4e-15, 5.8e-15]}, "kT = 10 eV": {"value": 3.5e-14, "with_the_methods'_highest_and_lowest_ionisation_energies": [3.5e-14, 4e-14]}}, "on_G₀W₀'s_levels": {"G₀W₀_levels_[binding_eV,kinetic_eV,electrons,make-up]": [[13.7, 110.4, 4, "92% F 2p"], [13.8, 96.8, 4, "95% F 2p"], [14.3, 113.2, 2, "83% F 2p"], [14.6, 103.2, 2, "78% F 2p"], [14.9, 108.5, 2, "93% F 2p"], [15.5, 102.5, 2, "95% F 2p"], [15.8, 125.6, 2, "81% F 2p"], [16.0, 98.6, 2, "92% F 2p"], [16.9, 127.4, 4, "70% F 2p"], [19.2, 281.5, 8, "91% Zn 3d"], [19.2, 303.8, 4, "100% Zn 3d"], [19.5, 259.2, 4, "84% Zn 3d"], [19.8, 227.5, 4, "72% Zn 3d, 26% F 2p"], [35.0, 106.6, 4, "95% F 2s"], [36.9, 105.5, 4, "94% F 2s"], [91.9, 150.2, 12, "100% Zn 3p", "DFT's"], [139.2, 78.6, 4, "100% Zn 3s", "DFT's"], [673.3, 1012.9, 8, "100% F 1s", "DFT's"]], "BEB_cross_section_Å²": {"15 eV": 0.164, "20 eV": 1.5, "30 eV": 4.33, "50 eV": 7.57, "70 eV": 9.09, "100 eV": 10.0, "200 eV": 9.86, "500 eV": 7.15, "1000 eV": 4.79}, "its_peak": {"eV": 134, "Å²": 10.2}, "BEB_rate_coefficient_for_Maxwellian_electrons_m³_per_s": {"kT = 2 eV": 3.4e-17, "kT = 3 eV": 5.2e-16, "kT = 5 eV": 5.5e-15, "kT = 10 eV": 4.2e-14}, "agreement": "Its first level, at 13.65 eV, is 3% above ωB97M-V's vertical ionisation energy. Its peak is 14% above that on Hartree–Fock's levels, and its rate at kT = 3 eV is 24% above theirs."}, "in_ωB97M-V": {"dipole_moment_D": 0.0, "mean_polarisability_Å³": 5.99}, "atoms_in_ωB97X-D3(BJ)_Å": "Zn 0.000 0.000 0.000; F 1.408 -1.053 0.048; F -1.009 1.153 1.186; Zn -2.347 1.760 -0.076; F -3.757 2.810 -0.124; F -1.335 0.611 -1.264", "notes_on_the_results": {"doubts": ["ωB97M-V probably spreads the hole over the fluorines too widely. For 112 smaller fluorides where r²SCAN is similarly low, its vertical ionisation energy was a median 0.31 eV (2%) below CCSD(T)'s, and mostly 0.1 to 0.5 eV."]}, "run_times": ["ωB97X-D3(BJ) relaxations of a neutral species, with its vibrations, and its single points in four functionals and with spin–orbit coupling, and its ions at that structure, its Hartree–Fock orbitals and its dipole in small fields, in PySCF (6 atoms): 736 s on 4 vCPUs (AMD EPYC).", "ωB97X-D3(BJ) single points of a neutral and its cation, with the neutral's Hartree–Fock orbitals and G0W0 levels, in PySCF (6 atoms): 73 s on 4 vCPUs (AMD EPYC)."]}